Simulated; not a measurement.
{"formula": "KLiMoO4", "space_group": "Cc", "property": "effective masses", "method": {"name": "r²SCAN without spin–orbit coupling or phonons, as the bare bands' conductivity masses, averaged over each edge's carriers at 300 K", "program": "The DFT code and BoltzTraP2 26.3.1"}, "notes": ["A carrier's mass is the harmonic mean over directions.", "The distance to the next band is the least at one k-point, among the states within 0.1 eV of the edge.", "Coordinates of k are in the reciprocal axes of the conventional cell.", "The remaining notes are on the crystal's structure and ground state.", "In a wide-gap oxide of Ti, V, Nb, Ta, Mo or W, the gap in r²SCAN is typically 0 to 15% below the measured edge of absorption, by our tests."], "caution": "Some of these results are doubtful; see the notes after them.", "values": {"electron_mass_mₑ": 10, "electron_masses_by_direction_mₑ": {"at 7° from c": 6.0, "at 7° from the normal to the bc plane": 15, "along b": 16}, "electron_density_of_states_mass_mₑ": 18, "effective_density_of_conduction_states_at_300_K_per_cm3": 2e+21, "conduction_bottom_at": "zone-boundary point k = (1, 0, 0)", "distance_to_the_next_conduction_band_eV": 0.01, "hole_mass_mₑ": 9.3, "hole_masses_by_direction_mₑ": {"at 2° from c": 4.2, "along b": 21, "at 2° from the normal to the bc plane": 28}, "hole_density_of_states_mass_mₑ": 9.9, "effective_density_of_valence_states_at_300_K_per_cm3": 7.8e+20, "valence_top_at": "zone-boundary point k = (1, 0, 0)", "distance_to_the_next_valence_band_eV": 0.01}, "structure": {"cell": {"a": 9.404, "b": 5.518, "c": 9.803, "beta": 111.67}, "sites": [["K", "4a", 0, 0.2116, 0], ["Li", "4a", 0.1203, 0.2381, 0.3702], ["Mo", "4a", 0.2455, 0.2484, 0.7469], ["O", "4a", 0.101, 0.0693, 0.7721], ["O", "4a", 0.2079, 0.4418, 0.2663], ["O", "4a", 0.2482, 0.1939, 0.5704], ["O", "4a", 0.4262, 0.1743, 0.8803]], "relaxed_in": "r²SCAN", "starting_structure": "a calculated one from the Open Quantum Materials Database"}, "ground_state": {"method": "r²SCAN", "program": "dft", "energy_above_hull_meV_per_atom": 0, "magnetic_order": "none"}, "notes_on_the_results": {"on_the_method": {"known_error": "We have no test on bands as narrow as its electrons' and holes', whose masses depend strongly on the functional, and whose real carriers often hop as small polarons."}}, "run_times": {"this_property": ["r²SCAN single point with band energies, 5 runs (14 atoms, 48 k-points): from 9 s (bands at 78 k-points) to 24 s (bands at 320 k-points) on 16 vCPUs (AMD EPYC), summing to 88 s.", "BoltzTraP2, band interpolation and Boltzmann transport (14 atoms, 12 bands, 466 irreducible k-points): 10 s on 4 vCPUs (AMD EPYC).", "Together these used 24 vCPU-minutes."]}}